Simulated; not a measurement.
{"formula": "La2Mn2Se5", "space_group": "Ima2", "property": "electric field gradients and quadrupole couplings", "method": {"name": "r²SCAN+rVV10", "program": "dft", "known_error": "In our tests on 74 crystals, none a known magnet or with a U, 83 quadrupole couplings lay typically 10% from the measured ones, but small ones can be far off, and in four salts with nearly degenerate d orbitals Fe's Mössbauer splittings were mostly 1.6 to 3 times too large."}, "notes": ["The gradients are for atoms at rest. Vzz is the tensor's principal value of largest size. A coupling is the size of eQVzz/h, for the isotope's tabulated quadrupole moment Q (Stone, IAEA, INDC(NDS)-0833, 2021). A site's number counts its element's sites in the structure's order.", "The gradients are those of the magnetic state, whose order, uneven filling of the orbitals or slight distortion can give a site a gradient or an asymmetry that the structure's symmetry forbids. Where it makes a site's atoms differ, the largest is given. An NQR line leaves out the hyperfine field of that order, which would split it.", "The remaining notes are on the crystal's structure and ground state.", "Without a U, the gap in r²SCAN+rVV10 of a compound with moments on an open d shell can be several times too narrow.", "r²SCAN+rVV10 can choose the wrong magnetic order, or give one to a crystal that really has none."], "structure": {"cell": {"a": 18.657, "b": 7.416, "c": 6.878}, "sites": [["La", "8c", 0.1029, 0.0456, 0], ["Mn", "4a", 0, 0, 0.4734], ["Mn", "4b", 0.25, 0.5871, 0.0491], ["Se", "4b", 0.25, 0.5935, 0.4186], ["Se", "8c", 0.0221, 0.7349, 0.2387], ["Se", "8c", 0.1438, 0.0811, 0.4278]], "relaxed_in": "r²SCAN+rVV10", "starting_structure": "a calculated one from the Alexandria database"}, "values": {"sites": {"La": {"Vzz_1e21_V_per_m2": -5.62, "asymmetry": 0.71, "isotope": "139La", "quadrupole_coupling_size_MHz": 28.0, "highest_NQR_line_MHz": 5.68}, "Mn1": {"Vzz_1e21_V_per_m2": 3.17, "asymmetry": 0.41, "Vzz_axis": "towards a neighbouring Se", "isotope": "55Mn", "quadrupole_coupling_size_MHz": 25.3, "highest_NQR_line_MHz": 7.35}, "Mn2": {"Vzz_1e21_V_per_m2": 0.71, "asymmetry": 0.67, "Vzz_axis": "at 90° to its shortest bond (to Se)", "isotope": "55Mn", "quadrupole_coupling_size_MHz": 5.67, "highest_NQR_line_MHz": 1.58}, "Se1": {"Vzz_1e21_V_per_m2": 4.79, "asymmetry": 0.23}, "Se2": {"Vzz_1e21_V_per_m2": 6.11, "asymmetry": 0.37}, "Se3": {"Vzz_1e21_V_per_m2": -6.08, "asymmetry": 0.56}}}, "ground_state": {"method": "r²SCAN+rVV10", "program": "dft", "energy_above_hull_meV_per_atom": 102, "magnetic_order": "antiferromagnetic"}, "notes_on_the_results": {"notes": ["By Löwdin's projections, Mn1's d orbitals hold 5.43 electrons, and dxy + dx²−y² − (dxz + dyz)/2 − dz² is +0.05, with z along the axis of Vzz; Mn2's d orbitals hold 5.38 electrons, and dxy + dx²−y² − (dxz + dyz)/2 − dz² is +0.02, with z along the axis of Vzz. These counts move charge from anions to cations, so they compare only between sites with like neighbours, and to about 0.03 electron. A positive imbalance makes Vzz more positive, but uneven p orbitals, which aren't counted, often outweigh it."]}, "run_times": {"this_property": ["r²SCAN+rVV10 single point with electric field gradients (36 atoms, 48 k-points, spin-polarised): 91 s on 16 vCPUs (AMD EPYC).", "r²SCAN+rVV10 single point (36 atoms, 48 k-points, spin-polarised): 5.6 min on 16 vCPUs (Intel Xeon).", "Together these used 1.9 vCPU-hours."]}}